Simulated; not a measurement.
{"formula": "Sr4LaFe4CrO15", "space_group": "Cm", "property": "altermagnetism and spin splitting", "method": {"name": "r²SCAN+U (U = 2.5 eV on Fe and 1 eV on Cr)", "program": "dft", "known_error": "Its classing of a given order agreed with a second analysis for all 137 antiferromagnets in our tests, so it is as sure as the calculated order and structure."}, "notes": ["The remaining notes are on the crystal's structure and ground state.", "In our tests on oxides, the gap in r²SCAN with a U missed measured ones by 0.5 eV on average, and was about as often too wide as too narrow.", "r²SCAN+U can choose the wrong magnetic order, or give one to a crystal that really has none."], "structure": {"cell": {"a": 16.585, "b": 5.449, "c": 6.728, "beta": 106.21}, "sites": [["Sr", "2a", 0, 0, 0], ["Sr", "2a", 0.1975, 0, 0.8058], ["Sr", "2a", 0.394, 0, 0.5891], ["Sr", "2a", 0.6001, 0, 0.4133], ["La", "2a", 0.7965, 0, 0.2042], ["Fe", "2a", -0.0029, 0, 0.5104], ["Fe", "2a", 0.1938, 0, 0.3029], ["Fe", "2a", 0.6001, 0, 0.8945], ["Fe", "2a", 0.7972, 0, 0.7045], ["Cr", "2a", 0.4066, 0, 0.094], ["O", "2a", 0.0943, 0, 0.3943], ["O", "2a", 0.2876, 0, 0.2069], ["O", "2a", 0.4938, 0, 0.016], ["O", "2a", 0.7022, 0, 0.8186], ["O", "2a", 0.8927, 0, 0.5993], ["O", "4b", 0.045, 0.2523, 0.7066], ["O", "4b", 0.1461, 0.25, 0.1122], ["O", "4b", 0.2432, 0.2477, 0.4983], ["O", "4b", 0.346, 0.2404, 0.9189], ["O", "4b", 0.4358, 0.2421, 0.2948]], "relaxed_in": "r²SCAN+U (U = 2.5 eV on Fe and 1 eV on Cr)", "starting_structure": "a calculated one from the Materials Project"}, "values": {"is_altermagnet": false, "largest_spin_moment_within_a_sphere_μB": 3.78}, "ground_state": {"method": "r²SCAN+U", "program": "dft", "energy_above_hull_meV_per_atom": 44, "magnetic_order": "antiferromagnetic"}, "notes_on_the_results": {"notes": ["In the calculated order, spins are opposed in all of the Fe1–Fe3 pairs at 3.81 Å and in all of the Fe3–Fe4 pairs at 3.83 Å. An element's sites are numbered as they come in the structure. The real crystal's pattern can be another.", "It isn't an altermagnet, since a translation takes one spin's atoms to the other's, which makes the two spins' bands the same at every k-point. None of the orders that were searched is one."]}}